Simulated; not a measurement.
{"formula": "Nd(SO4)(OH)", "space_group": "P2_1/c", "property": "point defect", "of": {"defect": "F on O's site", "site": ["O", "4e", 0.2363, 0.5852, 0.0413]}, "method": {"name": "HSE06 supercell at one k-point, with the atoms held where r²SCAN left them after a search in PBEsol, and corrected for its size", "program": "VASP 6.6.1, with our DFT code for the band gap and the permittivities, and pydefect 0.10.1 for the correction"}, "notes": ["Only the nearest neighbours are listed, so longer bonds may be left out.", "The remaining notes are on the crystal's structure and ground state.", "Nd is calculated as trivalent, with its 4f electrons held in the core, so their moment and levels are left out. Its PAW file is pslibrary's, regenerated with an added f projector that was set by agreement with VASP.", "The gap in r²SCAN is usually too narrow, but the 4f levels that are left out, above all Pr's and Tb's, can really lie inside a wide gap, and make the real one narrower still."], "caution": "Some of these results are doubtful; see the notes after them.", "structure": {"cell": {"a": 4.491, "b": 12.491, "c": 7.043, "beta": 111.34}, "sites": [["Nd", "4e", 0.1642, 0.0644, 0.3019], ["H", "4e", 0.2101, 0.6543, 0.9742], ["S", "4e", 0.4052, 0.1455, 0.8869], ["O", "4e", 0.198, 0.0687, 0.9488], ["O", "4e", 0.2278, 0.2455, 0.8185], ["O", "4e", 0.2363, 0.5852, 0.0413], ["O", "4e", 0.3014, 0.6654, 0.4386], ["O", "4e", 0.4717, 0.0963, 0.7157]], "relaxed_in": "r²SCAN", "starting_structure": "a measured one from the Crystallography Open Database"}, "values": {"host_band_gap_eV": 7.38, "stable_charges": [1, -1], "transition_levels": [{"charges": "+1/-1", "above_valence_band_eV": 4.97, "below_conduction_band_eV": 2.41}]}, "ground_state": {"method": "r²SCAN", "program": "our DFT code", "energy_above_hull_meV_per_atom": 0, "magnetic_order_without_4f_moments": "none"}, "notes_on_the_results": {"notes": ["Charges from +1 to −1 were calculated, in a supercell of 128 atoms whose images lie 9.6 Å apart. There, at one mean-value k-point, away from Γ, VASP relaxed twelve defect structures with PBEsol, and then, with r²SCAN, the best at each charge that the defect held. A relaxation stops, often at its first step in the second functional, once it is predicted to gain under 4 meV more in the first or 8 meV in the second, and that gain is counted. One that runs out of steps may have up to 50 meV left. The size correction (after Kumagai and Oba) uses a static permittivity of 7.7 to 10.5 by axis. Of three sites it is on the one that is lowest at a charge of +1, by 1.00 and 1.21 eV in PBEsol. Its other charges were started only there, and on another site its levels may differ. Of the five sites that O has, only three were calculated.", "VASP then ran HSE06 on three of the defect's structures and on the perfect cell, with the atoms held. Those are the states that were stable in r²SCAN or might become so, and the hybrid hasn't tested any other charge. The valence-band top is the perfect cell's highest level, moved by r²SCAN's step from its k-point to the true top, and the gap of 7.4 eV is HSE06's by our DFT code. The 4f electrons of Nd are held in the core, so any band edge, level or trapping that they would bring is left out.", "As the Fermi level rises through the gap, the defect's charge goes from +1 to −1. (+1/−1) lies 4.97 eV above the valence-band top and 2.41 eV below the conduction-band bottom. It takes more than one electron at once (negative U), and there the charge 0 lies 0.82 eV higher.", "Counting from the valence-band top, the study from r²SCAN's energies, in the same gap, has (+1/−1) at 4.97 eV.", "At a charge of +1, it has 1 H at 2.27 Å, 3 Nd at 2.46 to 2.57 Å and 2 O at 2.56 to 2.60 Å, where O had 1 H at 0.97 Å, 3 Nd at 2.44 to 2.52 Å and 2 O at 2.60 Å, and one H atom has moved 1.3 Å away from the defect's site. At a charge of −1, it has 1 H at 2.15 Å, 3 Nd at 2.22 to 2.51 Å, 1 O at 2.45 Å and 1 S at 2.93 Å, where O had 1 H at 0.97 Å, 2 Nd at 2.45 Å and 1 O at 2.61 Å, and lies 1.1 Å off the site, and one H atom has moved 1.3 Å off its site.", "HSE06 often makes so wide a gap too narrow, by a few tenths of an eV or, in the widest, by over 2 eV, so levels may lie further from one edge or both than is given, and one just inside the true gap may be missed."], "on_the_method": {"known_error": "Twenty donors' levels were 0.13 eV from measured ones on average, but the eight deeper than 0.1 eV were 0.3 off and the worst 1.2."}}, "run_times": {"this_property": ["Our DFT code, r²SCAN single point (32 atoms, 24 k-points): 28 s on 4 vCPUs (Intel Xeon).", "Our DFT code, HSE06 single point with band energies (32 atoms, 12 k-points, bands at 4 k-points): 2.2 min on 16 vCPUs (Intel Xeon).", "Our DFT code, r²SCAN single point with band energies (32 atoms, 56 k-points, bands at 4 k-points): 10 s on 16 vCPUs (Intel Xeon).", "Our DFT code, r²SCAN DFPT Γ-point phonons, permittivity and Born charges with their ground state (32 atoms, 24 k-points): 18 min on 16 vCPUs (Intel Xeon).", "pydefect, finite-size charge corrections, 13 runs: 2 to 5 s each on 4 vCPUs (AMD EPYC), summing to 36 s.", "Its runs, timed or not, include those on the perfect crystal, and the semilocal search for the defect's structures."]}}